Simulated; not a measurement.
{"formula": "KVCl4", "space_group": "I-4", "property": "band gap and magnetic moments under pressure", "method": {"name": "r²SCAN+U+rVV10 (U = 1 eV on V), from cells of slightly less and more volume with the shape and atoms relaxed, at 0 K", "program": "dft", "known_error": "In our tests of r²SCAN on nine mostly stiff crystals without moments, the gap's dE/d ln V was on average 1.0 eV from the measured one and its dE/dP 7 meV per GPa, though a soft crystal's error per GPa can be many times that, and those tests say nothing of a magnet's slopes."}, "notes": ["The remaining notes are on the crystal's structure and ground state.", "In our tests on five chlorides and bromides, the gap in r²SCAN with a U was up to 1.5 eV too narrow.", "r²SCAN+U+rVV10 can choose the wrong magnetic order, or give one to a crystal that really has none."], "caution": "Some of these results are doubtful; see the notes after them.", "values": {"gap_slope_with_pressure_meV_per_GPa": 10.1, "gap_slope_with_log_volume_eV": -0.1, "least_direct_gap_slope_with_log_volume_eV": null, "log_moment_slope_with_log_volume": 0.01, "hydrostatic_bulk_modulus_GPa": 9.6}, "structure": {"cell": {"a": 7.886, "c": 5.351}, "sites": [["K", "2a", 0, 0, 0], ["V", "2c", 0, 0.5, 0.25], ["Cl", "8g", 0.1222, 0.3006, 0.4845]], "relaxed_in": "r²SCAN+U+rVV10 (U = 1 eV on V)", "starting_structure": "a calculated one from the Alexandria database"}, "ground_state": {"method": "r²SCAN+U+rVV10", "program": "dft", "energy_above_hull_meV_per_atom": 100, "band_gap_eV": 2.17, "magnetic_order": "ferromagnetic", "kind_of_order_is_decided_in_this_method": false}, "notes_on_the_results": {"notes": ["With 2% less and more volume (steps of 0.02 in ln V), and the shape and atoms relaxed, in the same magnetic order, the pressure changes by +0.20 and −0.19 GPa, which is a bulk modulus of 9.6 GPa. Each 1% of volume changes a by −0.02% and c by 1.04%.", "The r²SCAN+U+rVV10 gap changes by +2 meV when squeezed and by −2 meV when stretched, so dE/d ln V is −0.10 eV and dE/dP is 10.1 meV per GPa.", "The least direct gap changes by −5 meV when squeezed and by −9 meV when stretched. Those make no single slope. The squeezed side alone gives a dE/d ln V of 0.24 eV and the stretched side −0.45, and neither counts as a result.", "The integral of the spin density's size, which is 0.37 μB per atom, changes by −0.02% when squeezed and by +0.02% when stretched, so d ln m/d ln V is 0.01. The net moment doesn't change.", "Its elastic constants didn't settle whether the structure is mechanically stable, and these results are for it with its symmetry kept.", "A slope of under 1 eV in the volume is within the method's error, so even its sign is unsure.", "The remaining notes are on the crystal's structure and ground state.", "The magnetic order is undecided, since the lowest states are too close to rank with confidence.", "The gap depends on the order: in r²SCAN+U+rVV10 and on the same k-points, another state, with opposed spins and no net moment, has a gap that is 0.10 eV wider."]}, "run_times": {"this_property": ["r²SCAN+U+rVV10 relaxation in a fixed cell, 7 runs (6 atoms, 256 k-points, spin-polarised): from 22 s (2 steps) to 2.3 min (5 steps) on 16 vCPUs, summing to 5.3 min.", "r²SCAN+U+rVV10 single point with band energies, 3 runs (6 atoms, 256 k-points, bands at 38 k-points, spin-polarised): 12 to 27 s each on 16 vCPUs, summing to 66 s.", "Together these used 1.7 vCPU-hours."]}}